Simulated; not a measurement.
{"formula": "Ba3Rh(CN)3", "space_group": "P6_3/m", "property": "relaxed structure and formation energy", "method": {"name": "r²SCAN", "program": "dft", "known_error": "On compounds other than oxides and halides in our tests, it missed measured formation enthalpies by 0.06 eV per atom and volumes by 1.6% on average. Its competing phases and elements may have used any of our builds. Put on one zero, their energies agreed within 0.13 meV per atom in nine of ten, but about one magnetic run in fifty ended in another state."}, "notes": ["A learned potential took the relaxation's first steps, and DFT finished it. No distortion of lower symmetry was looked for, except any that an order of spins or orbitals brings, so the crystal may be unstable against one.", "The hull is built from a list of measured and predicted phases of these elements, in the same method. Most of those were relaxed by a learned potential and then loosely by DFT, which in a few left the potential's cell as it was.", "In our tests the cohesive energies of 22 transition metals missed by 0.4 eV per atom on average, and a compound carries its elements' errors in proportion.", "The formation energy is relative to bcc Ba, fcc Rh, graphite and N₂ molecules.", "Our list of phases has no other structure of this formula, so none was compared."], "caution": "Some of these results are doubtful; see the notes after them.", "values": {"formation_energy_eV_per_atom": -0.742, "energy_above_hull_meV_per_atom": 0, "cohesive_energy_eV_per_atom": 5.62, "band_gap_eV": 0.55, "gap_is_direct": false, "least_direct_gap_eV": 1.15, "density_g_per_cm3": 4.55, "volume_Å3_per_atom": 21.64, "magnetic_order": "none", "dimensions_of_bonding": 3, "is_polar": false, "nearest_neighbours_Å": {"C–N": 1.23, "Rh–C": 1.9, "Ba–N": 2.76}, "neighbours": {"Ba": "4 N (1 at 2.76, 2 at 2.96 and 1 at 3.20 Å) and 4 C (2 at 2.99, 1 at 3.00 and 1 at 3.15 Å) [1 more N at 3.51 Å]", "Rh": "3 C at 1.90 Å [RhC₃ trigonal plane]", "C": "1 N at 1.23 Å, 1 Rh at 1.90 Å (N–C–Rh 178°) and 4 Ba (2 at 2.99, 1 at 3.00 and 1 at 3.15 Å)", "N": "1 C at 1.23 Å and 4 Ba (1 at 2.76, 2 at 2.96 and 1 at 3.20 Å)"}, "shortest_distances_of_other_pairs_Å": {"Ba–Rh": 3.55}, "lowest_mixture_of_other_formulas": [{"formula": "BaCN2", "space_group": "I4/mcm", "share_of_atoms": 0.6, "formation_energy_eV_per_atom": -0.941, "structure_is_from": "our own calculations"}, {"formula": "Ba4Rh3C5", "space_group": "C2/m", "share_of_atoms": 0.36, "formation_energy_eV_per_atom": -0.206, "structure_is_by_analogy": true}, {"formula": "Ba3Rh", "space_group": "C2/m", "share_of_atoms": 0.04, "formation_energy_eV_per_atom": -0.224, "structure_is_by_analogy": true}], "energy_above_that_mixture_meV_per_atom": -94}, "structure": {"cell": {"a": 9.269, "c": 5.818}, "sites": [["Ba", "6h", 0.3755, 0.0688, 0.25], ["Rh", "2c", "1/3", "2/3", 0.25], ["C", "6h", 0.1458, 0.698, 0.25], ["N", "6h", 0.0286, 0.7244, 0.25]], "relaxed_in": "r²SCAN", "before_relaxation": {"source": "a calculated one from the Materials Project", "space_group": "P6_3/m", "cell": {"a": 9.293, "c": 5.901}, "sites": [["Ba", "6h", 0.3786, 0.0701, 0.25], ["Rh", "2c", "1/3", "2/3", 0.25], ["C", "6h", 0.1444, 0.7, 0.25], ["N", "6h", 0.0296, 0.7304, 0.25]]}}, "notes_on_the_results": {"notes": ["With a gap as narrow as this crystal's, r²SCAN can put the wrong valley lowest, as it does in Ge.", "Through its 4 N, Ba shares edges with 4 Ba, and corners with 4 Ba (Ba–N–Ba 137 to 158°). That count leaves out Rh and C.", "No moments survive from a start with parallel spins.", "The band gap is indirect, from H to Γ. The least direct gap lies at a point near k = (0, 0, 0.29). Here k is in the reciprocal axes of the conventional cell.", "At its size, the gap in r²SCAN is typically 20 to 40% too narrow, by our tests, and can be under half the real one."]}, "run_times": {"relaxation_and_ground_state": ["r²SCAN single point, 3 runs (20 atoms): from 9 s (112 k-points) to 17 s (36 k-points, spin-polarised) on 4 vCPUs (AMD EPYC), summing to 36 s.", "r²SCAN relaxation (20 atoms, 80 k-points, 6 steps): 11 s on 16 vCPUs (AMD EPYC).", "r²SCAN single point with band energies, 3 runs (20 atoms, 96 k-points): from 7 s (bands at 9 k-points) to 15 s (bands at 55 k-points) on 16 vCPUs (AMD EPYC), summing to 30 s.", "Together these used 13 vCPU-minutes."]}}